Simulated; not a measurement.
{"formula": "BaIrPdGe2", "space_group": "I-4m2", "property": "optical response and colour of a metal", "method": {"name": "r²SCAN", "program": "dft", "known_error": "In our tests on 21 metals, its reflectance near 633 nm missed the measured one by 4 percentage points in the median, but by 19 to 28 in copper, TiN and AuAl₂, and in an earlier test by 38 in VN."}, "notes": ["The spectrum is that of independent particles, without local fields or spin–orbit coupling. The free electrons' damping isn't calculated, but taken as 0.1 eV. The transitions between bands are smeared by 0.1 eV, and their lifetimes, which would smooth peaks and dips, are left out.", "A reflectance is a flat surface's at normal incidence, and the colour is that of its mirror reflection in daylight. They and ε are means over polarisations. The film is free-standing and has that mean ε, and the sunlight is AM1.5G. The sphere is far smaller than the wavelength, and a value for a range is a mean over photon energy.", "The lowest plasmon is taken as the first energy at which ε₁ rises through zero with an ε₂ under 2, or under 5 if that zero is sharp. The strongest peak of energy loss can lie far higher. Over 8 eV ε₁ often grazes zero, so the plasmon can be many eV wide, and another zero could have counted. Its energy hasn't been tested against measurement."], "structure": {"cell": {"a": 4.137, "c": 12.901}, "sites": [["Ba", "2a", 0, 0, 0], ["Ir", "2c", 0, 0.5, 0.25], ["Pd", "2d", 0, 0.5, 0.75], ["Ge", "4e", 0, 0, 0.3544]], "relaxed_in": "r²SCAN", "starting_structure": "a calculated one from the Alexandria database"}, "values": {"unscreened_plasma_energy_of_free_electrons_eV": 3.63, "least_unscreened_plasma_energy_over_polarisations_eV": 2.6, "polarisation_of_plasmon_and_onset": "across c", "lowest_plasmon_eV": 11.95, "interband_onset_eV": null, "reflectance_percent": {"450 nm": 37, "550 nm": 48, "633 nm": 54, "650 nm": 57}, "permittivity_at_633_nm": {"ε1": -3.4, "ε2": 13}, "interband_ε2": {"0.5 eV": 38, "0.75 eV": 28, "1 eV": 21, "1.25 eV": 21, "1.5 eV": 18, "2 eV": 12, "3 eV": 8.7, "5 eV": 6.6}, "plasmonic_quality_−ε1/ε2_at_633_nm": 0.27, "colour_CIELAB": {"L*": 75, "a*": -2, "b*": 11, "C*": 11}, "sunlight_absorbed_by_an_opaque_piece_percent": 48, "daylight_through_a_10_nm_film_percent": 33, "width_of_hyperbolic_range_eV": 0.0, "absorption_of_a_small_sphere_in_water_um2_per_um3": {"400 to 700 nm": 22, "700 to 1350 nm": 6.6}, "mean_interband_ε2_from_800_to_2500_nm": 24}, "ground_state": {"method": "r²SCAN", "program": "dft", "energy_above_hull_meV_per_atom": 47, "magnetic_order": "none"}, "notes_on_the_results": {"notes": ["The free electrons' plasma energy is 3.63 eV (4.0 across c and 2.6 along c). The plasmon is given for light polarised across c, where the crystal conducts best. That polarisation's ε₁ first rises through zero at 1.05 eV, but with an ε₂ of 22 that is too damped to count as a plasmon. The lowest zero that is sharp, or has little loss, is the plasmon at 11.95 eV.", "For light polarised across c, the ε₂ of the transitions between bands is already over 1 at 0.3 eV, the lowest energy that is looked at, so no onset is given. A clear window, in which it stays under 1 just above the plasmon, is looked for only where the plasmon lies under 5 eV.", "At 633 nm, by axis, ε is −1.5 + 15i across c and −7.3 + 9.4i along c. Depending on the polarisation, it reflects 51% across c and 62% along c, a contrast of 11 points.", "The absorption of a small sphere of it in water has no strong, clear peak between 0.5 and 5 eV, but rises to 61 μm² per μm³ by 5 eV. The sphere's plasmon needs ε₁ near −3.5 and a small ε₂.", "From 3.33 eV to 5.23 eV, ε₁ is negative for one polarisation and positive for another, and that is the widest of several such stretches. But to count as hyperbolic it has to be larger in size than ε₂ in both, and no such range is 0.05 eV wide. Within that stretch it comes nearest at 3.56 eV, where ε is −2.1 + 8.7i across c and 3.9 + 8.0i along c."]}, "run_times": {"this_property": ["r²SCAN single point with independent-particle optics (5 atoms, 576 k-points, 86 bands, k·p interpolation between the k-points): 55 s on 4 vCPUs (AMD EPYC)."]}}